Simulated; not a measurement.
{"formula": "Rb2KVCl6", "space_group": "C2/m", "property": "electric field gradients and quadrupole couplings", "method": {"name": "r²SCAN+U+rVV10 (U = 1 eV on V)", "program": "dft", "known_error": "In our tests on 74 crystals, none a known magnet or with a U, 83 quadrupole couplings lay typically 10% from the measured ones, but small ones can be far off, and in four salts with nearly degenerate d orbitals Fe's Mössbauer splittings were mostly 1.6 to 3 times too large."}, "notes": ["The gradients are for atoms at rest. Vzz is the tensor's principal value of largest size. A coupling is the size of eQVzz/h, for the isotope's tabulated quadrupole moment Q (Stone, IAEA, INDC(NDS)-0833, 2021). A site's number counts its element's sites in the structure's order.", "The gradients are those of the magnetic state, whose order, uneven filling of the orbitals or slight distortion can give a site a gradient or an asymmetry that the structure's symmetry forbids. Where it makes a site's atoms differ, the largest is given. An NQR line leaves out the hyperfine field of that order, which would split it.", "The remaining notes are on the crystal's structure and ground state.", "In our tests on five chlorides and bromides, the gap in r²SCAN with a U was up to 1.5 eV too narrow.", "r²SCAN+U+rVV10 can choose the wrong magnetic order, or give one to a crystal that really has none.", "With a U, an order of the d orbitals can distort a crystal far more than it really does."], "caution": "Some of these results are doubtful; see the notes after them.", "structure": {"cell": {"a": 12.546, "b": 7.233, "c": 7.646, "beta": 123.71}, "sites": [["Rb", "4i", 0.2413, 0, 0.7388], ["K", "2a", 0, 0, 0], ["V", "2d", 0, 0.5, 0.5], ["Cl", "4i", 0.2813, 0, 0.2044], ["Cl", "8j", 0.0468, 0.2672, 0.3304]], "relaxed_in": "r²SCAN+U+rVV10 (U = 1 eV on V)", "starting_structure": "a calculated one from the Alexandria database"}, "values": {"sites": {"Rb": {"Vzz_1e21_V_per_m2": -1.48, "asymmetry": 0.98, "isotope": "87Rb", "quadrupole_coupling_size_MHz": 4.76, "highest_NQR_line_MHz": 2.74}, "K": {"Vzz_1e21_V_per_m2": -0.78, "asymmetry": 0.52, "isotope": "39K", "quadrupole_coupling_size_MHz": 1.14, "highest_NQR_line_MHz": 0.593}, "V": {"Vzz_1e21_V_per_m2": 7.54, "asymmetry": 0.07, "isotope": "51V", "quadrupole_coupling_size_MHz": 9.48, "highest_NQR_line_MHz": 2.03}, "Cl1": {"Vzz_1e21_V_per_m2": 8.92, "asymmetry": 0.05, "Vzz_axis": "towards a neighbouring V", "isotope": "35Cl", "quadrupole_coupling_size_MHz": 17.6, "highest_NQR_line_MHz": 8.82}, "Cl2": {"Vzz_1e21_V_per_m2": 8.59, "asymmetry": 0.26, "Vzz_axis": "towards a neighbouring V", "isotope": "35Cl", "quadrupole_coupling_size_MHz": 17.0, "highest_NQR_line_MHz": 8.57}}}, "ground_state": {"method": "r²SCAN+U+rVV10", "program": "dft", "energy_above_hull_meV_per_atom": 20, "magnetic_order": "ferromagnetic", "kind_of_order_is_decided_in_this_method": false}, "notes_on_the_results": {"notes": ["By Löwdin's projections, Cl1's p orbital along the axis of Vzz holds 1.77 electrons, and the two across it 1.94 each on average; Cl2's p orbital along the axis of Vzz holds 1.77 electrons, and the two across it 1.93 each on average. These counts move charge from anions to cations, so they compare only between sites with like neighbours, and to about 0.03 electron. In our tests an imbalance of under 0.2 electron followed the gradient poorly.", "Where the asymmetry is near 1, Vzz's sign and axis say little.", "The remaining notes are on the crystal's structure and ground state.", "The crystal's relaxation moved far from the starting structure.", "The crystal's relaxation began in space group Fm-3m with 10 atoms in the primitive cell, and didn't keep that symmetry.", "The magnetic order is undecided, since the lowest states are too close to rank with confidence. The spins lie 7.2 Å or more apart and hardly couple, so they would be paramagnetic at all but the lowest temperatures.", "The gap depends on the order: in r²SCAN+U+rVV10 and on the same k-points, another state, with opposed spins and no net moment, has a gap that is 0.05 eV wider.", "The electrons with a U may settle in several states, and this is the lowest that a search found in this cell."]}, "run_times": {"this_property": ["r²SCAN+U+rVV10 single point with electric field gradients (10 atoms, 144 k-points, spin-polarised): 20 s on 16 vCPUs (Intel Xeon).", "r²SCAN+U+rVV10 single point (10 atoms, 144 k-points, spin-polarised): 32 s on 16 vCPUs (Intel Xeon).", "Together these used 14 vCPU-minutes."]}}